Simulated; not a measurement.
{"formula": "Zn2Ge3O8", "space_group": "C2/m", "property": "surface energy and band edges", "of": {"face": "(1 0 0)", "termination": "Zn, with 4 O at 0.95 Å beneath it as cut"}, "method": {"name": "r²SCAN on a slab, with HSE06 for the band edges that are marked so", "program": "dft", "known_error": "In our tests on ten faces, ionisation energies were on average 0.4 eV off in HSE06 and 0.8 in r²SCAN, and up to 1.1 and 1.7 too low (MgO), and seven faces' affinities 0.3 and 0.4 eV off on average, and up to 0.9 and 1.2; the surface energy is untested."}, "notes": ["The cut breaks 14.3 Zn–O (2.15 Å) bonds per nm², for the two new faces together.", "The slab is bare and stoichiometric. A learned potential (PET-OMat) chose its cut and starting positions, from which r²SCAN relaxed it, with its middle held. A reconstruction may have been missed.", "The remaining notes are on the crystal's structure and ground state.", "The gap in r²SCAN is typically 20 to 30% too narrow, by our tests."], "caution": "The crystal's structure or ground state is in some doubt; see the notes after the results.", "values": {"surface_energy_J_per_m2": 0.59, "ionisation_energy_eV": 6.56, "electron_affinity_eV": 3.65, "ionisation_energy_hse06_eV": 7.41, "electron_affinity_hse06_eV": 3.22, "gap_at_face_eV": 2.91, "tensile_surface_stress_averaged_over_directions_N_per_m": -2.3, "outer_atoms_move_out_from_slab_middle_A": {"Zn": -0.59}}, "structure": {"cell": {"a": 9.794, "b": 5.693, "c": 4.926, "beta": 101.47}, "sites": [["Zn", "4i", 0.2929, 0, 0.9027], ["Ge", "2a", 0, 0, 0], ["Ge", "4h", 0, 0.2578, 0.5], ["O", "4i", 0.0993, 0, 0.3664], ["O", "4i", 0.3944, 0, 0.6006], ["O", "8j", 0.1137, 0.2261, 0.8645]], "relaxed_in": "r²SCAN", "starting_structure": "a calculated one from the Alexandria database", "slab": {"atoms": 65, "thickness_A": 24.0, "surface_cell": {"a": 4.93, "b": 5.69, "gamma": 90.0}}}, "ground_state": {"method": "r²SCAN", "program": "dft", "energy_above_hull_meV_per_atom": 34, "magnetic_order": "none"}, "notes_on_the_results": {"notes": ["The remaining notes are on the crystal's structure and ground state.", "Another structure of this formula, one from the Materials Project in space group P4_332, lies 28 meV per atom below the crystal."]}, "run_times": {"this_property": ["The learned potential PET-OMat, first guess at the structure, which DFT may not use (13 atoms): 8 s on 4 vCPUs (AMD EPYC).", "The learned potential PET-OMat, screening and relaxations of candidate slabs, 3 runs (at most 128 atoms): from 2.2 min (1 face) to 5.7 min (13 faces) on 16 vCPUs (AMD EPYC), summing to 10 min.", "r²SCAN relaxation in a fixed cell, 6 runs (cell with vacuum): from 13 s (39 atoms, 12 k-points, 4 steps) to 35 s (78 atoms, 9 k-points, 5 steps) on 16 vCPUs (AMD EPYC), summing to 2.3 min.", "r²SCAN single point, 7 runs (cell with vacuum): from 13 s (39 atoms, 20 k-points) to 33 s (65 atoms, 20 k-points) on 16 vCPUs (AMD EPYC), summing to 2.5 min.", "r²SCAN single point, 5 runs: from 11 s (13 atoms, 96 k-points) to 25 s (39 atoms, 9 k-points, cell with vacuum) on 4 vCPUs (AMD EPYC), summing to 82 s.", "r²SCAN single point with band energies, 3 runs (cell with vacuum): from 56 s (65 atoms, 20 k-points, bands at 28 k-points) to 60 s (65 atoms, 20 k-points, bands at 38 k-points) on 16 vCPUs (AMD EPYC), summing to 2.9 min.", "r²SCAN single point with band energies, 2 runs (13 atoms, bands at 1 k-point): 7 s (50 k-points) and 8 s (64 k-points) on 4 vCPUs (AMD EPYC).", "HSE06 single point (13 atoms, 64 k-points): 8 s on 16 vCPUs (AMD EPYC).", "HSE06 single point, 3 runs (cell with vacuum): from 31 s (39 atoms, 9 k-points) to 74 s (52 atoms, 6 k-points) on 16 vCPUs (AMD EPYC), summing to 2.5 min.", "Together these used 5.6 vCPU-hours.", "These runs were for 3 cuts of its faces together."]}}